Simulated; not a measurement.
{"step": "AlH3(N(CH3)3)* → AlH3* + N(CH3)3*", "covered_by": "Me-amd*, 4 in the cell, or 2.2 a nm²", "abbreviations": {"Me-amd": "N,N'-dimethylacetamidinate, C4H9N2"}, "face": "θ-CuAl₂(001)", "about": "Part of a network of reactions for the thermal atomic layer deposition of CuAl2 on itself. The slab was cut from the crystal at rev-vdW-DF2's lattice (a = 6.044, c = 4.870 Å), and is 7.1 Å thick, with its lowest 55% of atoms held and Al outermost. In rev-vdW-DF2 it had the lowest surface energy of 29 endings of 9 low-index faces that aren't polar, each in its smallest cell, at chemical potentials midway between those of the film's equilibria with its two neighbouring solids. In rev-vdW-DF2's tests of this slab with Cl, CO and an adatom, a finer k-mesh than the energies' moved an energy of adsorption by up to 0.07 eV (5.8%), a wider cell (where the site was the same) by 0.02 eV (1.8%), and more held layers by 0.10 eV (8.0%), where the percentages are of those energies' mean size. The film is taken to be this form of the crystal, though it may grow in another, or be amorphous.", "method": "Plane-wave PAW DFT in our DFT code. rev-vdW-DF2 made the structures and vibrations, from starts that learned potentials proposed, and r²SCAN+rVV10, optB88-vdW and RPBE are single points on those structures. optB88-vdW is close kin to rev-vdW-DF2, so their agreement shows little. RPBE has no dispersion, so it binds large fragments too weakly, to the slab and to each other. A star marks what is adsorbed. Energies are electronic, with no zero-point energy unless they say so. PET-MAD ran with D3 dispersion. The slab is Al80Cu30, with its lowest 60 atoms held, in a cell of 1.83 nm² by 27.5 Å, with a dipole correction. Its k-mesh is 2×2 shifted for structures and 3×3 for energies, which are extrapolated from a Gaussian smearing of 0.2 eV. Each energy had a search for lower electronic states. rev-vdW-DF2's also tested for a magnet, and the other methods have spin only where it found one. In a bond or a structure the slab's atoms are marked (s) and the layer's (l), and z is from the slab's highest atom under the layer alone. Atoms count as bonded within 1.22 times the sum of their covalent radii plus 0.1 Å, and hollows of different stacking aren't told apart. Wavenumbers are with the slab held still, so by the reduced mass the stretch of a bond to one of its atoms is too low, by up to about half where that atom is much the lighter. The layer is held still too, so the stretch of a heavy atom's bond to one of its light atoms can be several times too low. The layer's copies are spectators, and whatever the equation names is added to them. Every structure has that same count, which stay whole on the slab but are arranged anew, and its energy is taken against the layer alone, as its own search arranged it, which needn't be the lowest way. What is added can squeeze the spectators into the rest of a small cell, which can cost more than on a wide face at this coverage. Only a metal atom that is added, bare or in a complex, may bond to spectators, and not if one of its ligands is their like. Any other bond to one counts as another species, and so as another step. Whether such a layer would form, or last at a process's temperature, isn't tested here. Each reactant and product is at its lowest found, in a cell of its own with the whole layer. But AlH3(N(CH3)3)* was sought by landing the free molecule, so a lower form may lie behind a barrier. A path may pass through such a form, and the values still count from the given one.", "the_layer_alone_in_rev-vdW-DF2": {"copies_by_their_bonds": {"N to 1 Al (×2)": 4}}, "search": "The learned potential PET-MAD began 18 scans and 40 guesses with the bonds half made, tried tops in 96 further arrangements of the spectators, and refined the lowest. DFT tried 4 of its lowest paths, and a lower one may exist. Moves between sites, of the spectators too, are taken to be faster than the step.", "known_errors": ["Against 15 barriers of small molecules on Ru, Rh, Ir and NiAl, derived from measurements (three are those of functionals that match molecular beams, one of them RPBE), the mean absolute error was 0.41 eV (46% of the mean size) in rev-vdW-DF2, 0.50 (55%) in r²SCAN+rVV10, 0.35 (39%) in optB88-vdW and 0.16 (18%) in RPBE. On average rev-vdW-DF2 put the 7 from the gas 0.56 eV (77%) too low, the 5 splittings on the surface 0.29 eV (31%) too low and the 3 recombinations 0.28 eV (22%) too high. In rev-vdW-DF2, 29 differences between them of over 0.2 eV (0.87 on average) were 58% off, and 86% had the right sign. So rev-vdW-DF2 missed our pass mark (0.2 eV and 25%, with differences under 50% off and 85% right in sign). RPBE met it. Trends between faces are barely tested. No measured case had a halogen, a precursor or a large ligand, or was on Mo or a silicide.", "In all 26 whole reactions that were checked against tabulated enthalpies (of metal halides, carbonyls and RuO₄), all four methods put the way from the gaseous precursor to the film too far uphill, by a mean 1.6 to 1.9 eV a molecule (47% to 57% of the mean size). Their spread doesn't show this error, and how it's shared among the steps is unknown.", "That check is of clean faces. Among spectators only two values were checked, water's binding among O on Ru and CO's barrier to burning among O on Rh (with 0.44 of a layer, against the measured 0.5), and the mean absolute error was 0.18 eV (20% of the mean size) in rev-vdW-DF2, 0.33 (37%) in r²SCAN+rVV10, 0.18 (21%) in optB88-vdW and 0.27 (30%) in RPBE. These are too few for a pass.", "A lower arrangement may exist. A fragment that is no step's reactant has seldom had such a start.", "Of 161 random states and tops on covered faces, a search twice as long from another seed found one lower by over 0.1 eV for 29 (18%), by 1.12 eV at most, and only a higher one for 25. It found one for 1 of the 2 that had none.", "In 14 random cases with no spin in the narrower cells, VASP's r²SCAN+rVV10 gave the saddles' heights over their two ends within 0.008 eV of this program's on average (1.0% of their mean size), and 0.04 eV at worst."], "outcome": "On the lowest proposed path DFT found no saddle, and its products relaxed straight back to the reactants. The path may rise further, so the barrier is a lower bound for it. The top is no stationary point: DFT relaxed it with its reacting coordinates held where PET-MAD's path was highest, and with springs on any other bond within the adsorbate that was about to part.", "top_above_the_reactants_eV": {"covered": {"rev-vdW-DF2": 1.04, "r²SCAN+rVV10": 0.95, "optB88-vdW": 1.11, "RPBE": 0.92, "range": "0.19 eV, 19% of their mean size (0.16 eV without RPBE)"}, "clean": {"rev-vdW-DF2": 0.82, "r²SCAN+rVV10": 0.97, "optB88-vdW": 0.81, "RPBE": 0.73}}, "top_above_the_free_molecule_eV": {"covered": {"rev-vdW-DF2": -0.1, "r²SCAN+rVV10": -0.32, "optB88-vdW": -0.14, "RPBE": 1.64, "range": "1.96 eV, 356% of their mean size (0.22 eV without RPBE)", "signs": "differ, but only by RPBE's"}, "clean": {"rev-vdW-DF2": -0.93, "r²SCAN+rVV10": -1.03, "optB88-vdW": -0.91, "RPBE": -0.31}}, "entrance": "PET-MAD pressed the molecule through the layer onto the slab and lifted it off in several ways, and DFT relaxed only the highest point of the lowest one or two, with the height of its centre held and springs that keep its bonds from stretching far, which can raise it. A point whose layer then moved by over 0.8 Å is passed over, so the easiest way in may be lower. It lay 3.1 Å from the slab, and at -0.12 eV against the free molecule in rev-vdW-DF2. So no clear barrier over the gas was seen, but the potential may hide one further in. The layer moved by up to 0.8 Å in that relaxation, so a point further in may lie higher.", "rates": {"about": "By transition-state theory, at kT/h over the highest in free energy of the top and the two sides, with no tunnelling, diffusion or count of equivalent paths. Where two fragments meet, a constant is per site, and is to be multiplied by both coverages. The adsorbate's atoms vibrate harmonically on a rigid slab, with imaginary modes and those under 50 cm⁻¹ raised to that, which understates the entropy of what is loosely bound. They leave out the layer's own vibrations and the entropy of its arrangements. The products apart have no energy here, so no rise to them is counted.", "°C": [200, 300, 400], "forward": {"rev-vdW-DF2_zero_point_change_to_the_top_eV": -0.07, "rev-vdW-DF2_prefactor_over_the_top_at_300_°C_per_s": "5.7e+12", "log10_rate_constant_per_s": {"rev-vdW-DF2": [2.3, 4.2, 5.5], "r²SCAN+rVV10": [3.3, 5.0, 6.2], "optB88-vdW": [1.7, 3.6, 5.0], "RPBE": [3.7, 5.3, 6.4], "range": [2.0, 1.7, 1.4], "range_without_RPBE": [1.6, 1.4, 1.2]}}, "from_the_gas": {"about": "Of an ideal gas that is trapped at every collision, and then either leaves or takes this step, on 15 sites a nm². It assumes a free way to where the path begins, which may be a ready hole in the layer, so the real chance may be orders of magnitude lower.", "collisions_per_site_and_s_at_10_Pa": [8600.0, 7800.0, 7200.0], "log10_chance_per_collision_if_the_way_in_is_free": {"rev-vdW-DF2": [-3.8, -4.0, -4.1], "r²SCAN+rVV10": [-1.5, -2.0, -2.4], "optB88-vdW": [-3.4, -3.6, -3.8], "RPBE": [-22.4, -19.3, -17.1], "range": [20.9, 17.3, 14.7], "range_without_RPBE": [2.3, 2.0, 1.7]}}}, "in_rev-vdW-DF2": {"apart": {"AlH3(N(CH3)3)*": "Al to 4 Al and 1 Cu; H to 1 Al (×3)"}, "along_the_path": {"before": {"eV_against_the_top_on_the_structures_mesh": -0.83, "parting_Al1–N6_Å": 2.17, "bonded": "Al to 4 Al and 1 Cu; H to 1 Al (×3)"}, "top": {"eV_against_the_top_on_the_structures_mesh": 0.0, "parting_Al1–N6_Å": 3.5, "bonded": "Al to 4 Al and 1 Cu; H to 1 Al (×3)"}}, "at_the_top": {"bonds_to_the_slab_Å": {"Al1–Cu(s)": [2.51], "Al1–Al(s)": [2.64, 2.75, 2.75, 2.79], "H15–Al(s)": [1.77], "H16–Al(s)": [1.73], "H17–Al(s)": [1.82]}, "own_bonds_Å": {"C2–N6": 1.45, "N6–C7": 1.45, "N6–C11": 1.45, "Al1–H15": 1.78, "Al1–H16": 1.86, "Al1–H17": 1.76}, "bader_charge_e": -1.15, "bader_charges_e": {"Al1": 1.39, "C2": 0.33, "N6": -0.99, "C7": 0.34, "C11": 0.33}, "work_function_eV": {"the_layer_alone": 2.29, "with_it": 2.31}, "wavenumbers_cm-1": "36 57 76 96 126 134 218 228 236 245 273 321 360 405 428 530 601 682 824 910 973 1028 1033 1037 1071 1078 1087 1163 1187 1220 1263 1269 1291 1377 1378 1409 1413 1419 1420 1435 1443 1445 2770 2778 2801 2939 2959 2966 2988 3042 3054", "to_the_nearest_spectators_Å": ["H8–H(l) 1.93", "H5–H(l) 1.97", "H15–H(l) 2.14"], "structure_Å": "Al1 0.00 0.00 1.20; C2 4.26 -1.03 3.02; H3 4.54 -2.05 2.73; H4 4.75 -0.78 3.99; H5 4.65 -0.36 2.24; N6 2.82 -0.91 3.07; C7 2.19 -1.90 3.92; H8 2.52 -2.90 3.63; H9 2.44 -1.74 5.00; H10 1.10 -1.84 3.81; C11 2.41 0.43 3.41; H12 1.31 0.49 3.47; H13 2.83 0.75 4.40; H14 2.74 1.14 2.63; H15 -0.97 -1.49 1.32; H16 0.71 1.71 1.37; H17 -1.51 0.87 1.46; Cu(s) -0.01 0.07 -1.31; Al(s) -1.82 1.49 -0.23; Al(s) 1.37 1.92 -0.21; Al(s) -1.56 -1.74 -0.33; Al(s) 2.02 -1.24 0.05; H(l) 3.00 -4.75 3.37; H(l) 6.14 0.93 2.32; H(l) -1.47 -3.54 1.64"}}, "notes": ["Some of the clean face's values are from a cell of another width.", "In RPBE the reactant lies above the free molecule at this structure, so barriers and rates from that state mean little there."], "run_times": ["a search for a fragment's layers with the learned potential PET-MAD (230 atoms): 6,052 s on 16 vCPUs (AMD EPYC).", "anneals by molecular dynamics, and relaxations with a learned potential, and not DFT (170 atoms): 183 s on one shared H100.", "relaxations with a learned potential, and not DFT (170 atoms): 3 s on one shared H100.", "rev-vdW-DF2 relaxation of a slab in our DFT code, 5 runs (170 atoms): 210 to 326 s each on 16 vCPUs (AMD EPYC).", "rev-vdW-DF2 single point on a slab in our DFT code, with a search for lower electronic states, 3 runs (170 to 187 atoms): 46 to 448 s each on 16 vCPUs (AMD EPYC, Intel Xeon).", "a search for a fragment's poses with the learned potential PET-MAD (127 atoms): 2,120 s on 16 vCPUs (Intel Xeon).", "a search for a step's saddles with the learned potential PET-MAD, 2 runs (127 to 187 atoms): 2,275 to 3,808 s each on 16 vCPUs (AMD EPYC).", "a search for a fragment's poses among spectators with the learned potential PET-MAD (187 atoms): 3,485 s on 16 vCPUs (Intel Xeon).", "rev-vdW-DF2 search for a saddle and its ends in our DFT code, with the learned potential PET-MAD choosing the steps (187 atoms): 2,316 s on 16 vCPUs (AMD EPYC).", "r²SCAN+rVV10 single point on a slab in our DFT code, with a search for lower electronic states, 2 runs (170 to 187 atoms): 362 to 462 s each on 16 vCPUs (AMD EPYC, Intel Xeon).", "optB88-vdW single point on a slab in our DFT code, with a search for lower electronic states, 2 runs (170 to 187 atoms): 110 to 161 s each on 16 vCPUs (AMD EPYC, Intel Xeon).", "RPBE single point on a slab in our DFT code, with a search for lower electronic states, 2 runs (170 to 187 atoms): 63 to 118 s each on 16 vCPUs (AMD EPYC, Intel Xeon).", "rev-vdW-DF2 force constants of an adsorbate by finite differences in our DFT code, 3 runs (187 atoms): 832 to 1,847 s each on 16 vCPUs (AMD EPYC, Intel Xeon)."]}